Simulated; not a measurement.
{"formula": "Ca2AuN", "space_group": "Cmcm", "property": "band gap", "method": {"name": "HSE06, without phonons or spin–orbit coupling, but for the values that name the coupling", "program": "dft", "known_error": "In our tests HSE06 closed several narrow gaps, of up to 0.3 eV, and an optical one of 0.75 eV. A zero can also be false where the real crystal has a lower symmetry."}, "notes": ["The calculation keeps the crystal's symmetry, so it could miss a gap that needs orbitals or charges to order, or atoms to pair."], "caution": "The crystal's structure or ground state is in some doubt; see the notes after the results.", "values": {"band_gap_eV": 0.0, "band_gap_with_spin_orbit_eV": 0.0}, "structure": {"cell": {"a": 3.533, "b": 18.124, "c": 4.915}, "sites": [["Ca", "4c", 0, 0.1044, 0.25], ["Ca", "4c", 0, 0.2838, 0.25], ["Au", "4c", 0, 0.4596, 0.25], ["N", "4c", 0, 0.6932, 0.25]], "relaxed_in": "r²SCAN", "starting_structure": "a measured one from the Crystallography Open Database"}, "ground_state": {"method": "r²SCAN", "program": "dft", "energy_above_hull_meV_per_atom": 0, "band_gap_eV": 0.0, "band_gap_with_spin_orbit_eV": 0.0, "magnetic_order": "none"}, "notes_on_the_results": {"notes": ["The valence and conduction bands overlap, by at least 0.09 eV.", "When HSE06 is made self-consistent with spin–orbit coupling, any gap is still under 0.05 eV.", "The remaining notes are on the crystal's structure and ground state.", "The ground state's bands, in r²SCAN, touch or overlap only slightly, and that functional can close a real gap."]}, "run_times": {"this_property": ["HSE06 single point with band energies (8 atoms, 120 k-points, bands at 8 k-points): 64 s on 16 vCPUs (AMD EPYC).", "HSE06+SOC single point with band energies (8 atoms, 120 k-points, bands at 2 k-points): 31 min on 16 vCPUs (Intel Xeon).", "Together these used 8.4 vCPU-hours."]}}